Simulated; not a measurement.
{"formula": "TiMnFeSn", "space_group": "F-43m", "property": "Bader charges", "method": {"name": "r²SCAN, with Bader's analysis of the density", "program": "our DFT code", "known_error": "In our tests on over 100 crystals, our DFT code's and VASP's mean charges of an element differed by 0.01 e in the median, and by about 0.3 e at most, in perchlorates, where our DFT code's match a calculation with all the electrons."}, "notes": ["A Bader charge is not an oxidation state: in a salt it's usually smaller, and in an alloy it also counts how the atoms share the space.", "Our own script averages the atoms' charges, and gives any maximum of the density on a bond between two like atoms of a non-metal or metalloid to those atoms.", "Electrons between the atoms, as in an electride, count as an atom's unless the density has a maximum there.", "The values leave out spin–orbit coupling.", "The remaining notes are on the crystal's structure and ground state.", "r²SCAN puts the magnetic metals Cr, Fe and Co too low in energy beside many of their compounds, so one that has been made can seem unstable, most of all where that element is among its competing phases.", "r²SCAN can give a metal moments that are too large, or that the real one lacks, and can choose the wrong order."], "structure": {"cell": {"a": 6.3}, "sites": [["Ti", "4a", 0, 0, 0], ["Mn", "4c", 0.25, 0.25, 0.25], ["Fe", "4d", 0.75, 0.75, 0.75], ["Sn", "4b", 0.5, 0.5, 0.5]], "relaxed_in": "r²SCAN", "starting_structure": "a calculated one from the Open Quantum Materials Database"}, "values": {"mean_charges_e": {"Ti": 1.07, "Mn": -0.04, "Fe": -0.38, "Sn": -0.65}, "mean_basin_volumes_Å3": {"Ti": 11.5, "Mn": 14.5, "Fe": 15.2, "Sn": 21.4}}, "ground_state": {"method": "r²SCAN", "program": "our DFT code", "energy_above_hull_meV_per_atom": 27, "magnetic_order": "ferrimagnetic"}, "run_times": {"this_property": ["Our DFT code, r²SCAN single point with Bader charges (4 atoms, 15×15×15 k-mesh, spin-polarised): 55 s on 4 vCPUs (AMD EPYC)."]}}